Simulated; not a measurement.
{"formula": "Ac2ZnCrO6", "space_group": "P4/mmm", "property": "effective masses", "method": {"name": "r²SCAN+U without spin–orbit coupling or phonons, as the bare bands' conductivity masses, averaged over each edge's carriers at 300 K", "program": "The DFT code and BoltzTraP2 26.3.1", "known_error": "We have no test on magnets or on bands as narrow as its electrons', whose masses depend strongly on the functional and the U, and whose real carriers often hop as small polarons."}, "notes": ["A carrier's mass is the harmonic mean over directions.", "The distance to the next band is the least at one k-point, among the states within 0.1 eV of the edge.", "The moments are held in their order, which a real crystal may have lost at 300 K. Another order, even of nearly the same energy, can halve or double a heavy mass.", "Values are capped at 50 mₑ. A heavier mass is only rough, and the interpolation's noise can make it far too light.", "These masses can depend strongly on the U, and with the same U two codes differed by a quarter in one of our tests. Real carriers in such a crystal may hop as small polarons, which are left out.", "The remaining notes are on the crystal's structure and ground state.", "r²SCAN+U can choose the wrong magnetic order, or give one to a crystal that really has none."], "caution": "Some of these results are doubtful; see the notes after them.", "structure": {"cell": {"a": 5.593, "c": 3.964}, "sites": [["Zn", "1a", 0, 0, 0], ["Cr", "1c", 0.5, 0.5, 0], ["Ac", "2e", 0, 0.5, 0.5], ["O", "1b", 0, 0, 0.5], ["O", "1d", 0.5, 0.5, 0.5], ["O", "4j", 0.2634, 0.2634, 0]], "relaxed_in": "r²SCAN+U (U = 1 eV on Cr)", "starting_structure": "a calculated one from the Alexandria database"}, "values": {"electron_mass_mₑ": 3.5, "electron_masses_by_direction_mₑ": {"in the ab plane": 2.3, "along c": "over 50"}, "electron_density_of_states_mass_mₑ": 4.7, "effective_density_of_conduction_states_at_300_K_per_cm3": 2.6e+20, "distance_to_the_next_conduction_band_of_its_spin_eV": 1.37, "hole_mass_mₑ": 0.97, "hole_masses_by_direction_mₑ": {"in the ab plane": 0.87, "along c": 1.2}, "hole_density_of_states_mass_mₑ": 1.5, "effective_density_of_valence_states_at_300_K_per_cm3": 4.8e+19, "distance_to_the_next_valence_band_of_its_spin_eV": 0.55}, "ground_state": {"method": "r²SCAN+U", "program": "dft", "energy_above_hull_meV_per_atom": 21, "magnetic_order": "antiferromagnetic"}, "notes_on_the_results": {"notes": ["Electrons: 2.32 mₑ in the ab plane and 680 along c, with a harmonic mean of 3.47. Their density-of-states mass, with all bands and valleys, is 4.72 mₑ. At the edge's own wavevector, the next band of its spin lies 1.38 eV higher. Among the states within 0.1 eV of the edge, that vertical distance falls to about 1.37 eV.", "The gap of these bands, 0.41 eV, is well under HSE06's, 1.76, but HSE06 can overstate the gaps of such compounds, so either may be the nearer.", "The real crystal may be a metal, without these band edges.", "The magnetic cell is twice as large as the crystal's primitive cell. That folds the bands, so the next band can be the same one, brought from another wavevector.", "The remaining notes are on the crystal's structure and ground state.", "In our tests on oxides of tetravalent or pentavalent Cr, so narrow a gap in r²SCAN with a U was typically a quarter of HSE06's. So it may be several times too narrow, though the only one that we could set against measurement was too wide."]}, "run_times": {"this_property": ["r²SCAN+U single point with band energies, 5 runs (20 atoms, 150 k-points, spin-polarised): from 30 s (bands at 32 k-points) to 1.9 min (bands at 320 k-points) on 16 vCPUs (Intel Xeon), summing to 6.0 min.", "BoltzTraP2, band interpolation and Boltzmann transport (20 atoms, 4 bands, 332 irreducible k-points): 4 s on 4 vCPUs (Intel Xeon).", "Together these used 97 vCPU-minutes."]}}